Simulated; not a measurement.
{"step": "CoH(PF3)4* → Co(PF3)4* + H*", "face": "CoAl(110)", "about": "Part of a network of reactions for the thermal atomic layer deposition of CoAl on itself. The slab was cut from the crystal at rev-vdW-DF2's lattice (a = 2.839 Å), and is 6.2 Å thick, with its lowest 50% of atoms held and Al and Co outermost. It's the face that NiAl and RhAl have lowest in rev-vdW-DF2, and its surface energy is 5% above that of CoAl's own lowest, (210), at the middle of the film's range of chemical potentials. In rev-vdW-DF2's tests of this slab with Cl, CO and an adatom, a finer k-mesh than the energies' moved an energy of adsorption by up to 0.02 eV (0.8%), a wider cell (where the site was the same) by 0.006 eV (0.3%), and more held layers by 0.04 eV (1.9%), where the percentages are of those energies' mean size. The clean slab has no moment in rev-vdW-DF2, but r²SCAN+rVV10 has a magnetic state that is 41 meV an atom lower, which isn't used.", "method": "Plane-wave PAW DFT in our DFT code. rev-vdW-DF2 made the structures and vibrations, from starts that learned potentials proposed, and r²SCAN+rVV10, optB88-vdW and RPBE are single points on those structures. optB88-vdW is close kin to rev-vdW-DF2, so their agreement shows little, and RPBE has no dispersion, so it binds large fragments too weakly. A star marks what is adsorbed. Each fragment is alone in its cell on a clean face, where a film that grows is crowded and rough. Energies are electronic, with no zero-point energy unless they say so. The slab is Al56Co56, with its lowest 56 atoms held, in a cell of 1.60 nm² by 27.5 Å, with a dipole correction. Its k-mesh is 2×2 shifted for structures and 2×2 shifted for energies, which are extrapolated from a Gaussian smearing of 0.2 eV. Each energy had a search for lower electronic states. rev-vdW-DF2's also tested for a magnet, and the other methods have spin only where it found one. Wavenumbers are with the slab held still, so by the reduced mass the stretch of a bond to one of its atoms is too low, by up to about half where that atom is much the lighter. Reactants and products are each at their lowest found, and apart, from runs that aren't among those timed here. For a metal complex that any cycle doses, a whole silane, H2, O2, O3 and N2O, that is only among the forms in which it lands from the gas. Free molecules and solids were relaxed in rev-vdW-DF2 too, in cells and meshes of their own, and each method has one cutoff for them and the slab. Atoms count as bonded within 1.22 times the sum of their covalent radii plus 0.1 Å, and hollows of different stacking aren't told apart.", "search": "The learned potential PET-MAD began 18 scans and 40 guesses with the bonds half made, and refined the lowest, which it also tried at 24 other places. Another learned potential climbed from 32 copies of the lowest tops. DFT tried 3 of the lowest paths, and a lower one may exist. Moves between sites and conformers are taken to be faster than the step. One calculator jumped between all these structures, which is the likely cause of any warning on its trajectory's energy.", "known_errors": ["Against 15 barriers of small molecules on Ru, Rh, Ir and NiAl, derived from measurements (three are those of functionals that match molecular beams, one of them RPBE), the mean absolute error was 0.41 eV (46% of the mean size) in rev-vdW-DF2, 0.50 (55%) in r²SCAN+rVV10, 0.35 (39%) in optB88-vdW and 0.16 (18%) in RPBE. On average rev-vdW-DF2 put the 7 from the gas 0.56 eV (77%) too low, the 5 splittings on the surface 0.29 eV (31%) too low and the 3 recombinations 0.28 eV (22%) too high. In rev-vdW-DF2, 29 differences between them of over 0.2 eV (0.87 on average) were 58% off, and 86% had the right sign. So rev-vdW-DF2 missed our pass mark (0.2 eV and 25%, with differences under 50% off and 85% right in sign). RPBE met it. Trends between faces are barely tested. No measured case had a halogen, a precursor or a large ligand, or was on Mo or a silicide.", "In all 26 whole reactions that were checked against tabulated enthalpies (of metal halides, carbonyls and RuO₄), all four methods put the way from the gaseous precursor to the film too far uphill, by a mean 1.6 to 1.9 eV a molecule (47% to 57% of the mean size). Their spread doesn't show this error, and how it's shared among the steps is unknown.", "A random 162 steps were searched again on PET-MAD alone, about three times as hard and from another seed. In rev-vdW-DF2 its top was over 0.1 eV lower (about 14% of a typical barrier) in 24, and that much higher in 11. Only 10 of the lower ones were converged saddles that lead to the products, and those were at most 0.5 eV lower.", "As a test of the program alone, VASP made r²SCAN+rVV10 single points on the same structures for 1099 steps of smaller fragments without spin. Its barriers differed from our DFT code's by a mean 0.004 eV (0.6% of their mean size), and by at most 0.03."], "outcome": "The top is a saddle that was converged on DFT's forces, with a negative curvature along its mode. DFT relaxations from its two sides gave the structures before and after it. Those could stop at 0.05 eV/Å, so either may be a shelf and no true minimum.", "top_above_the_reactants_eV": {"rev-vdW-DF2": 0.31, "r²SCAN+rVV10": 0.38, "optB88-vdW": 0.29, "RPBE": 0.82, "range": "0.53 eV, 118% of their mean size (0.09 eV without RPBE)"}, "top_above_the_free_molecule_eV": {"rev-vdW-DF2": -0.23, "r²SCAN+rVV10": -0.24, "optB88-vdW": -0.44, "RPBE": 1.09, "range": "1.53 eV, 306% of their mean size (0.21 eV without RPBE)", "signs": "differ, but only by RPBE's"}, "reaction_energy_eV": {"rev-vdW-DF2": -1.8, "r²SCAN+rVV10": -2.24, "optB88-vdW": -1.59, "RPBE": -0.24, "range": "2.00 eV, 136% of their mean size (0.65 eV without RPBE)", "signs": "agree"}, "rates": {"about": "By transition-state theory, at kT/h over the highest in free energy of the top and the two sides, with no tunnelling, diffusion or count of equivalent paths. Where two fragments meet, a constant is per site, and is to be multiplied by both coverages. The adsorbate's atoms vibrate harmonically on a rigid slab, with imaginary modes and those under 50 cm⁻¹ raised to that, which understates the entropy of what is loosely bound.", "°C": [200, 300, 400], "forward": {"rev-vdW-DF2_zero_point_change_to_the_top_eV": -0.16, "rev-vdW-DF2_prefactor_over_the_top_at_300_°C_per_s": "6.3e+12", "log10_rate_constant_per_s": {"rev-vdW-DF2": [11.1, 11.5, 11.8], "r²SCAN+rVV10": [10.3, 10.9, 11.2], "optB88-vdW": [11.3, 11.7, 11.9], "RPBE": [5.6, 7.0, 7.9], "range": [5.7, 4.7, 4.0], "range_without_RPBE": [1.0, 0.8, 0.7]}}, "backward": {"rev-vdW-DF2_zero_point_change_to_the_top_eV": -0.07, "rev-vdW-DF2_prefactor_over_the_top_at_300_°C_per_s": "2.5e+15", "log10_rate_constant_per_s": {"rev-vdW-DF2": [-6.4, -2.6, 0.2], "r²SCAN+rVV10": [-11.8, -7.0, -3.6], "optB88-vdW": [-3.9, -0.4, 2.0], "RPBE": [4.8, 6.7, 8.1], "range": [16.6, 13.7, 11.7], "range_without_RPBE": [7.9, 6.6, 5.6]}}, "from_the_gas": {"about": "Of an ideal gas that is trapped at every collision, and then either leaves or takes this step, on 15 sites a nm².", "collisions_per_site_and_s_at_10_Pa": [4000.0, 3600.0, 3300.0], "log10_chance_per_collision": {"rev-vdW-DF2": [-1.5, -1.9, -2.1], "r²SCAN+rVV10": [-1.3, -1.7, -2.0], "optB88-vdW": [-0.1, -0.3, -0.6], "RPBE": [-15.5, -13.5, -12.0], "range": [15.4, 13.2, 11.4], "range_without_RPBE": [1.4, 1.6, 1.5]}}}, "in_rev-vdW-DF2": {"apart": {"CoH(PF3)4*": "no bond to the slab", "Co(PF3)4*": "Co to 1 Al and 2 Co; F to 1 Co (×2); P to 1 Co (×2)", "H*": "H to 2 Co"}, "along_the_path": {"before": {"eV_against_the_top_on_the_structures_mesh": -0.3, "parting_Co1–H18_Å": 1.51, "bonded": "no bond to the slab"}, "top": {"eV_against_the_top_on_the_structures_mesh": 0.0, "parting_Co1–H18_Å": 2.0, "bonded": "H to 1 Co"}, "after": {"eV_against_the_top_on_the_structures_mesh": -0.16, "parting_Co1–H18_Å": 3.12, "bonded": "H to 1 Co"}}, "at_the_top": {"bonds_to_the_slab_Å": {"H18–Co(s)": [1.74]}, "own_bonds_Å": {"Co1–P3": 2.08, "F2–P3": 1.59, "P3–F4": 1.59, "P3–F5": 1.58, "Co1–P7": 2.09, "F6–P7": 1.58, "P7–F8": 1.58, "P7–F9": 1.58, "Co1–P11": 2.07, "F10–P11": 1.6, "P11–F12": 1.59, "P11–F13": 1.58, "Co1–P15": 2.07, "F14–P15": 1.59, "P15–F16": 1.58, "P15–F17": 1.6}, "bader_charge_e": -0.55, "bader_charges_e": {"Co1": 0.03, "F2": -0.82, "P3": 2.3, "F4": -0.82, "F5": -0.79, "F6": -0.79, "P7": 2.41, "F8": -0.79, "F9": -0.79, "F10": -0.82, "P11": 2.29, "F12": -0.82, "F13": -0.79, "F14": -0.82, "P15": 2.29, "F16": -0.79, "F17": -0.82}, "work_function_eV": {"clean": 5.01, "with_it": 5.24}, "d_band_centre_of_the_bonded_atoms_when_clean_eV": -0.72, "largest_move_of_a_slab_atom_Å": 0.19, "wavenumbers_cm-1": "316i 14 16 19 33 34 45 50 52 56 57 61 64 88 90 103 164 176 177 204 208 209 212 214 216 323 332 334 337 338 350 357 359 383 383 401 474 481 485 492 500 503 749 758 763 771 786 792 799 800 802 845 849 864", "structure_Å": "Co1 0.00 0.00 3.72; F2 -2.64 1.64 2.91; P3 -1.20 1.69 3.60; F4 -0.69 3.03 2.91; F5 -1.68 2.36 4.96; F6 0.85 -1.20 6.53; P7 0.04 -0.06 5.81; F8 0.63 1.17 6.60; F9 -1.31 -0.21 6.61; F10 2.95 -0.89 2.83; P11 2.04 0.23 3.50; F12 2.67 1.47 2.71; F13 2.93 0.40 4.81; F14 -2.27 -2.03 2.71; P15 -0.90 -1.85 3.50; F16 -1.35 -2.63 4.81; F17 -0.13 -3.08 2.83; H18 0.02 -0.04 1.72; Co(s) 0.15 -0.21 -0.01"}}, "notes": ["CoH(PF3)4* is taken as it lands from the gas, with no full bond from its Co to the slab. A form with one may be much lower, and may be the one in which it lands on another face.", "Whatever has over nine atoms other than H is in a wider cell than the rest. Each energy is taken against its own cell's clean slab.", "In RPBE the reactant lies above the free molecule at this structure, so that method's rates here mean little."], "run_times": ["a search for a fragment's poses with the learned potential PET-MAD (130 atoms): 1,207 s on 16 vCPUs (AMD EPYC).", "a search for a step's saddles with the learned potential PET-MAD (130 atoms): 1,363 s on 16 vCPUs (AMD EPYC).", "rev-vdW-DF2 search for a saddle and its ends in our DFT code, with the learned potential PET-MAD choosing the steps (130 atoms): 2,580 s on 16 vCPUs (AMD EPYC).", "rev-vdW-DF2 relaxation of a slab in our DFT code (112 atoms): 90 s on 16 vCPUs (AMD EPYC).", "rev-vdW-DF2 single point on a slab in our DFT code, with a search for lower electronic states, 3 runs (112 to 130 atoms): 52 to 1,877 s each on 16 vCPUs (AMD EPYC).", "r²SCAN+rVV10 single point on a slab in our DFT code, with a search for lower electronic states, 2 runs (112 to 130 atoms): 187 to 224 s each on 16 vCPUs (AMD EPYC).", "optB88-vdW single point on a slab in our DFT code, with a search for lower electronic states, 2 runs (112 to 130 atoms): 51 to 234 s each on 16 vCPUs (AMD EPYC, Intel Xeon).", "RPBE single point on a slab in our DFT code, with a search for lower electronic states, 2 runs (112 to 130 atoms): 48 to 61 s each on 16 vCPUs (AMD EPYC).", "searches for saddles and their ends with a learned potential, and not DFT (130 atoms): 7 s on one shared H100.", "rev-vdW-DF2 force constants of an adsorbate by finite differences in our DFT code, 3 runs (130 atoms): 899 to 3,257 s each on 16 vCPUs (AMD EPYC, Intel Xeon)."]}